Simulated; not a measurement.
{"formula": "La4Au5Zn3", "space_group": "Pm", "property": "relaxed structure and formation energy", "method": {"name": "r²SCAN", "program": "our DFT code", "known_error": "On alloys and other crystals with few anions or none in our tests, it missed measured formation enthalpies by 0.05 eV per atom and volumes by 1.5% on average. Its competing phases and elements may have used any of our builds. Put on one zero, their energies agreed within 0.13 meV per atom in nine of ten, but about one magnetic run in fifty ended in another state."}, "notes": ["A learned potential took the relaxation's first steps, and DFT finished it. No distortion of lower symmetry was looked for, except any that an order of spins or orbitals brings, so the crystal may be unstable against one.", "The values with spin–orbit coupling rest on a further run, with no atom moved. All the others leave it out. In our tests on six compounds, our DFT code and VASP differed by 0.01 eV per atom on average in the coupling's effect on the formation energy.", "The hull is built from a list of measured and predicted phases of these elements, in the same method. Most of those were relaxed by a learned potential and then loosely by DFT, which in a few left the potential's cell as it was.", "In our tests the cohesive energies of 22 transition metals missed by 0.4 eV per atom on average, and a compound carries its elements' errors in proportion.", "The states at the Fermi level are averaged over about 0.1 eV.", "A label such as La1 counts that element's sites, in the structure's order.", "The formation energy is relative to double hcp La, fcc Au and hcp Zn.", "Our list of phases has no other structure of this formula, so none was compared."], "values": {"formation_energy_eV_per_atom": -0.773, "energy_above_hull_meV_per_atom": 7, "cohesive_energy_eV_per_atom": 3.88, "band_gap_eV": 0.0, "states_at_fermi_level_per_eV_per_atom": 0.63, "unenhanced_sommerfeld_coefficient_mJ_per_K2_per_mol_of_atoms": 1.49, "density_g_per_cm3": 10.36, "volume_Å3_per_atom": 23.2, "magnetic_order": "none", "formation_energy_with_spin_orbit_eV_per_atom": -0.797, "band_gap_with_spin_orbit_eV": 0.0, "states_at_fermi_level_with_spin_orbit_per_eV_per_atom": 0.59, "dimensions_of_bonding": 3, "is_polar": true, "nearest_neighbours_Å": {"Au–Zn": 2.6, "Au–Au": 2.81, "La–Au": 3.15, "La–Zn": 3.19}, "neighbours": {"La1": "7 Au at 3.15 to 3.38 Å, 5 Zn (2 at 3.21, 1 at 3.34 and 2 at 3.42 Å) and 2 La at 3.71 and 3.76 Å", "La2": "7 Au (1 at 3.17, 2 at 3.23 and 4 at 3.26 Å), 5 Zn (2 at 3.23, 1 at 3.26 and 2 at 3.32 Å) and 2 La at 3.71 and 3.76 Å", "La3": "8 Au at 3.20 to 3.47 Å, 4 Zn (1 at 3.27, 1 at 3.36 and 2 at 3.39 Å) and 2 La at 3.70 and 3.77 Å", "La4": "4 Zn (1 at 3.19, 2 at 3.24 and 1 at 3.28 Å), 8 Au at 3.26 to 3.41 Å and 2 La at 3.70 and 3.77 Å", "Au1": "3 Zn (2 at 2.70 and 1 at 2.72 Å), 6 La at 3.17 to 3.38 Å and 1 Au at 3.33 Å", "Au2": "3 Zn (2 at 2.60 and 1 at 3.10 Å), 1 Au at 2.82 Å and 6 La (1 at 3.15, 3 at 3.26 and 2 at 3.43 Å)", "Au3": "4 Au (2 at 2.81, 1 at 2.82 and 1 at 3.33 Å) and 6 La at 3.20 to 3.36 Å", "Au4": "4 Zn (2 at 2.68, 1 at 2.73 and 1 at 3.12 Å) and 6 La (3 at 3.23, 2 at 3.33 and 1 at 3.41 Å)", "Au5": "2 Zn at 2.62 and 3.23 Å, 2 Au at 2.81 Å and 6 La at 3.15 to 3.47 Å", "Zn1": "4 Au (2 at 2.68, 1 at 2.72 and 1 at 3.10 Å) and 6 La at 3.24 to 3.39 Å", "Zn2": "4 Au (2 at 2.70, 1 at 2.73 and 1 at 3.23 Å) and 6 La at 3.21 to 3.32 Å", "Zn3": "4 Au (2 at 2.60, 1 at 2.62 and 1 at 3.12 Å) and 6 La at 3.19 to 3.42 Å"}, "shortest_distances_of_other_pairs_Å": {"Zn–Zn": 3.98}, "lowest_mixture_of_other_formulas": [{"formula": "La3Au4Zn2", "space_group": "C2/m", "share_of_atoms": 0.75, "formation_energy_eV_per_atom": -0.798, "structure_is_from": "OQMD"}, {"formula": "LaAuZn", "space_group": "Pnma", "share_of_atoms": 0.25, "formation_energy_eV_per_atom": -0.725, "structure_is_by_analogy": true}], "energy_above_that_mixture_meV_per_atom": 7}, "structure": {"cell": {"a": 7.418, "b": 4.648, "c": 8.076, "beta": 90.5}, "sites": [["La", "1a", 0, 0, 0], ["La", "1a", 0.4975, 0, 0.0554], ["La", "1b", 0.0065, 0.5, 0.5466], ["La", "1b", 0.5108, 0.5, 0.4952], ["Au", "1a", 0.2332, 0, 0.3613], ["Au", "1a", 0.7165, 0, 0.7068], ["Au", "1a", 0.7838, 0, 0.3638], ["Au", "1b", 0.2804, 0.5, 0.859], ["Au", "1b", 0.7805, 0.5, 0.1681], ["Zn", "1a", 0.2986, 0, 0.6937], ["Zn", "1b", 0.215, 0.5, 0.1916], ["Zn", "1b", 0.7009, 0.5, 0.8513]], "relaxed_in": "r²SCAN", "before_relaxation": {"source": "a guess, made by putting other elements into another crystal's structure, and relaxing or resizing it with learned potentials", "space_group": "Pm", "cell": {"a": 7.375, "b": 4.66, "c": 8.052, "beta": 90.31}, "sites": [["La", "1a", 0, 0, 0], ["La", "1a", 0.4983, 0, 0.0702], ["La", "1b", 0.0083, 0.5, 0.5608], ["La", "1b", 0.5183, 0.5, 0.494], ["Au", "1a", 0.2289, 0, 0.3694], ["Au", "1a", 0.7142, 0, 0.7104], ["Au", "1a", 0.8037, 0, 0.3686], ["Au", "1b", 0.2887, 0.5, 0.8674], ["Au", "1b", 0.7928, 0.5, 0.1751], ["Zn", "1a", 0.3145, 0, 0.7019], ["Zn", "1b", 0.2009, 0.5, 0.1999], ["Zn", "1b", 0.6888, 0.5, 0.859]]}}, "notes_on_the_results": {"notes": ["No lower state came from starting with parallel or opposed spins."]}, "run_times": {"relaxation_and_ground_state": ["The learned potential PET-MAD, first guess at the structure, which DFT may not use (12 atoms): 12 s on 4 vCPUs (Intel Xeon).", "Our DFT code, r²SCAN single point, 3 runs (12 atoms): from 27 s (128 k-points, light settings) to 30 s (36 k-points, spin-polarised) on 4 vCPUs (AMD EPYC), summing to 85 s.", "Our DFT code, r²SCAN single point, 11 runs: from 11 s (12 atoms, 120 k-points, spin-polarised, light settings) to 51 s (24 atoms, 64 k-points, spin-polarised, light settings) on 16 vCPUs (AMD EPYC), summing to 3.9 min.", "Our DFT code, r²SCAN relaxation (12 atoms, 144 k-points, 6 steps): 33 s on 16 vCPUs (AMD EPYC).", "Our DFT code, r²SCAN single point with band energies (12 atoms, 168 k-points, bands at 228 k-points): 36 s on 16 vCPUs (AMD EPYC).", "Our DFT code, r²SCAN single point with density of states (12 atoms, 72 k-points, 576-point k-mesh for the density of states): 27 s on 16 vCPUs (AMD EPYC).", "Our DFT code, r²SCAN+SOC single point with density of states (12 atoms, 72 k-points, 576-point k-mesh for the density of states): 92 s on 16 vCPUs (AMD EPYC).", "Together these used 2.0 vCPU-hours."]}}